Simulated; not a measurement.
{"title": "First ligand exchange, on hydroxylated MgO(111), with 13.1 bridging OH per nm²: Mg(EtCp)₂ binds at O–H and loses EtCp as EtCpH", "sort": "first ligand exchange", "process": "Steps of this sort occur in a precursor's half-cycle of atomic layer deposition. These molecules and this surface are one of many combinations that were calculated for comparison, and need not be a working process.", "equation": "O–H* + Mg(EtCp)₂ → O–Mg(EtCp)* + EtCpH", "notation": "A star marks what is bound to the surface. EtCp is ethylcyclopentadienyl.", "surface": "hydroxylated MgO(111), with 13.1 bridging OH per nm²", "molecules": ["Mg(EtCp)₂, bis(ethylcyclopentadienyl)magnesium", "EtCpH, 1-ethylcyclopentadiene"], "series": [{"series": "on several surfaces: Mg(EtCp)₂ binds at X–H and loses EtCp as EtCpH", "what_changes": "the surface", "here": "hydroxylated MgO(111), with 13.1 bridging OH per nm²"}, {"series": "on hydroxylated MgO(111), with 13.1 bridging OH per nm²: MgL₂ binds at O–H and loses L as HL", "what_changes": "the ligand L", "here": "EtCp"}, {"series": "on hydroxylated MgO(111), with 13.1 bridging OH per nm²: Mg(EtCp)₂ loses one EtCp after another, the first as it arrives from the gas", "what_changes": "the number of ligands already lost", "here": 0}], "method": {"slab": "The slab was cut from the bulk crystal, with 3 layers of Mg, of which the lowest is held. Both its outer planes are of OH. The cell has r²SCAN+rVV10's own lattice constants. For this record DFT relaxed all but the 36 held atoms of the slab's 108 (Mg₃₆H₂₄O₄₈), in a periodic cell of 10.28 by 10.28 Å at 120° (0.91 nm²) that is 27.5 Å high. Any DFT that went into making the slab beforehand, as for its lattice constants, was done in our DFT code, another plane-wave PAW code.", "dft": "Plane-wave PAW DFT in VASP 6.6.1, with a cutoff of 500 eV, the Γ point alone, Gaussian smearing of 0.01 eV and a dipole correction. Each gas is one molecule in a box, at the same cutoff. The PAW datasets are VASP's C_GW_new, H_GW, Mg and O_GW_new, whose projectors are applied in real space on slabs. Structures were converged on r²SCAN+rVV10's own forces, to 0.03 eV/Å unless a doubt says otherwise, by our optimiser, in which a learned potential only chooses the next point. Each energy is then a single point from a fresh start, with its total moment held at a whole number. Where a closed shell on a slab had orbitals that polarise easily, or a narrow gap, a start with opposed moments was tried too, and a triplet if that won, if the gap was narrow or, in r²SCAN+rVV10, if one atom had filled and empty levels close together. A molecule with a small gap was tried at other total moments. Other methods began from r²SCAN+rVV10's moments, and on a slab kept an open shell's total. The lowest state is given, and that search can miss a lower one. The values in HSE06-D3(BJ), rev-vdW-DF2 and RPBE are such single points on r²SCAN+rVV10's structures, and not those methods' own minima or saddles. RPBE has no dispersion term, so can put a state that dispersion binds, as it does a large adsorbed molecule, far too high. Short launches in RPBE start each run, seed its spins, and print the charges of r²SCAN+rVV10's orbitals, which they then hold still. Their energies and forces, of which VASP can warn, aren't used.", "search": "Paths were searched with the potential PET-MAD (PET-MAD-S 1.6, learned from r²SCAN without spin), with D3(BJ) added. From 8 choices of reacting atoms it relaxed 304 poses with the bonds half made, tried to climb from 39 of them to saddles, and drove the bonds from 20 other starts, and found 20 paths, repeats included. The choices were of these sorts: at an OH bonded to three Mg, with that group's own hydrogen; at an OH bonded to three Mg, with the proton of a neighbour, an OH bonded to three Mg; at an OH bonded to three Mg, with that group's own hydrogen, from a start that also touches an OH bonded to three Mg. A second learned potential made 188 further searches for saddles and relaxed 200 poses of the adsorbed gas. 4 of the lowest paths were then tried in DFT. Each saddle has a negative curvature in DFT, and was followed down on both sides. A lower path, or another reaction altogether, may exist. Any barrier between the gas and the path's start wasn't searched for in DFT.", "zero_point_terms": "They are harmonic, from the vibrations of 18 atoms at and around the reacting bonds, with all the others held. Each is for r²SCAN+rVV10's own states, and needn't suit a method whose value is between others. None is given for a value whose free molecule isn't wholly among those atoms. DFT's are from central differences of 0.03 Å, which soften the turning of an X–H, so that a free H₂'s or HF's reads up to about 200i cm⁻¹. "}, "known_errors": ["This sort of step missed our check against measurements. Against 4 measured apparent activation energies, of silanes with silica's OH and of water with Al–CH₃, with zero-point terms added, r²SCAN+rVV10 was off by 0.27 eV on average (31% of their mean size), and too low in 2. On the same structures the error was 0.26 eV (30%) in HSE06-D3(BJ), 0.28 eV (33%) in rev-vdW-DF2, 0.48 eV (56%) in RPBE. Of 5 differences over 0.3 eV between those cases, r²SCAN+rVV10 had the right sign in 3, and was off by 0.45 eV (55%) on average. One reference was measured in supercritical CO₂, and one is our slope through two measured rates. No barrier of a metal precursor, or on a nitride, was checked. As a rough test of energies, one molecule's ligand exchanges in r²SCAN+rVV10 released this share of a whole cycle's measured heat, which includes the film's condensation: 72% for Al₂O₃. These checks, and any counts of repeated searches, are from calculations in our DFT code, another code. On our DFT code's structures for 81 cases, VASP's barriers and energies differed from that code's by a mean 0.016 eV in r²SCAN+rVV10 (1.4% of their mean size), by 0.009 eV or less in HSE06-D3(BJ) and RPBE (under 1%), and by 0.031 eV in rev-vdW-DF2 (3%). In the 38 quickest of 64 cases that were repeated whole, r²SCAN+rVV10's values differed by a median 0.013 eV (1%). But three of those searches ended with another path or site, and had values up to fourfold, or 1.5 eV, apart.", "In 97 random steps of this kind, searched with one potential, a second search with twice the tries found a path more than 0.1 eV lower, or one with no barrier, in 16, where barriers averaged 0.9 eV. Three slower ones hadn't ended, and neither search can find a mechanism that wasn't among its routes.", "In our DFT code, a finer k-mesh moved barriers and reaction energies by under 0.01 eV on average (under 1%), and by 0.17 eV at most.", "Energies are electronic ones, extrapolated to no smearing, with no zero-point, thermal or entropy terms and no spin–orbit coupling. They hold for this slab and coverage, and the slab's size wasn't varied for this case."], "doubts": ["Some of these results are doubtful; see the notes after them."], "reacting_bonds": {"site_and_mechanism": "at an OH bonded to three Mg, with that group's own hydrogen", "bonds_to_form": ["H103–C126", "Mg109–O91"], "bonds_to_break": ["O91–H103"], "bonds_free_to_break_or_stay": ["Mg109–C126", "Mg109–C127", "Mg109–C130", "Mg109–C131", "Mg109–C132"]}, "outcome": "Three saddles were found on the path.", "values": [{"quantity": "barrier", "definition": "The energy of saddle 3 less that of intermediate 2. It's the path's largest rise from a minimum to a later saddle. In RPBE, another of the path's saddles or minima gives a larger value, which is the one given.", "eV": null}, {"quantity": "saddle's energy from the gas", "definition": "The energy of saddle 1 less that of the reactants apart. It's negative where the saddle lies below the gas's level. In RPBE, another of the path's saddles or minima gives a larger value, which is the one given.", "eV": {"r²SCAN+rVV10": -0.51, "HSE06-D3(BJ)": -0.8, "rev-vdW-DF2": -0.39, "RPBE": 1.65}, "agreement": "The slab's 3 methods with dispersion agree on the sign, and span 0.41 eV, or 80% of r²SCAN+rVV10's value. RPBE, without dispersion, has the opposite sign to r²SCAN+rVV10."}, {"quantity": "reverse barrier", "definition": "The energy of saddle 1 less that of the path's end. It's the largest such rise on the way back from the path's end. In RPBE, another of the path's saddles or minima gives a larger value, which is the one given.", "eV": {"r²SCAN+rVV10": 1.11, "HSE06-D3(BJ)": 1.25, "rev-vdW-DF2": 1.19, "RPBE": 1.55}, "agreement": "The slab's 3 methods with dispersion span 0.14 eV, or 13% of r²SCAN+rVV10's value.", "zero_point_term_to_add_eV": {"r²SCAN+rVV10": 0.0}}, {"quantity": "largest rise", "definition": "Each method's own largest rise from one state to a later one, between the reactants and the products, among the states that it calculated. In r²SCAN+rVV10 it's from intermediate 2 to saddle 3.", "eV": null}, {"quantity": "adsorption energy", "definition": "The energy of intermediate 2 less that of the reactants apart. It's negative where the gas binds, before it reacts. But that state lies past the path's highest saddle, so it isn't the one in which the gas first binds. In that state a ligand has slipped on its centre (Mg109–C110, Mg109–C111, Mg109–C114, Mg109–C116, Mg109–C126, Mg109–C127 and Mg109–C132 parted). Only places near the reacting sites were searched.", "eV": {"r²SCAN+rVV10": -1.56, "HSE06-D3(BJ)": -2.03, "rev-vdW-DF2": -1.43, "RPBE": 0.74}, "agreement": "The slab's 3 methods with dispersion agree on the sign, and span 0.60 eV, or 38% of r²SCAN+rVV10's value. RPBE, without dispersion, has the opposite sign to r²SCAN+rVV10."}, {"quantity": "reaction energy", "definition": "The energy of the products apart less that of the reactants apart. It's negative where the step releases energy. The surface after was relaxed from this path's end, and may not be in its lowest form.", "eV": {"r²SCAN+rVV10": -0.98, "HSE06-D3(BJ)": -1.28, "rev-vdW-DF2": -0.98, "RPBE": -0.32}, "agreement": "The slab's 3 methods with dispersion agree on the sign, and span 0.30 eV, or 31% of r²SCAN+rVV10's value. RPBE, without dispersion, has the same sign as r²SCAN+rVV10."}, {"quantity": "reaction energy before anything leaves", "definition": "The energy of the path's end less that of the reactants apart.", "eV": {"r²SCAN+rVV10": -1.62, "HSE06-D3(BJ)": -2.05, "rev-vdW-DF2": -1.58, "RPBE": 0.1}, "agreement": "The slab's 3 methods with dispersion agree on the sign, and span 0.47 eV, or 29% of r²SCAN+rVV10's value. RPBE, without dispersion, has the opposite sign to r²SCAN+rVV10."}, {"quantity": "desorption energy of what leaves", "definition": "The energy of the products apart less that of the path's end. It includes the surface's relaxation afterwards, and no barrier to it was searched for.", "eV": {"r²SCAN+rVV10": 0.64, "HSE06-D3(BJ)": 0.77, "rev-vdW-DF2": 0.6, "RPBE": -0.42}, "agreement": "The slab's 3 methods with dispersion agree on the sign, and span 0.17 eV, or 27% of r²SCAN+rVV10's value. RPBE, without dispersion, has the opposite sign to r²SCAN+rVV10."}], "notes": ["Where two minima follow each other on the path, the saddle between them wasn't located. They can differ in conformation or in bonding.", "A separate search over sites and conformers found no product of this equation alone that lies more than 0.05 eV below this path's.", "The first search's path had its top at -0.51 eV from the reactants apart in r²SCAN+rVV10, and a saddle at which none of the step's bonds was clearly changing. So the search was repeated from another seed. That gave a path whose saddles and end reach -0.96 eV, and whose last energy, with any further reactions, is -0.97 eV. It was less sound or not clearly better, so this record gives the first. The first's last energy is -0.98 eV.", "No rate is given, since the barrier or the vibrations that were calculated don't support one.", "HSE06-D3(BJ)'s exact exchange is on VASP's coarser grid (PRECFOCK = Fast). "], "states": {"about": "All of these are r²SCAN+rVV10's, unless a key names another method. An atom's number is its place in the cell, and a bonded neighbour is any atom within about 1.3 times the sum of the covalent radii, which at a saddle can be a mere contact. Energies count from the surface before the step, with any arriving gas far away. An imaginary wavenumber is from DFT's curvature along a direction that the optimiser's model gave, so its size is roughly a lower limit. Stiff vibrations are the harmonic ones above 1300 cm⁻¹, of the atoms around the reacting bonds alone. A slab's gap and edges are those of the whole thin slab at its k-points, surface states and underside included, so they aren't the material's own. Where a molecule has no bound empty level, its LUMO is a state of its box. The dipole is the whole cell's, and is positive where its positive end is on top. Bader's charges are from VASP's smooth valence density, in basins that critic2 found, and in tests lay up to 0.23 e from those of our DFT code (about 6% of Si's, and 10% of H's). Bader's charges are left out where their basins were doubtful, and on a slab with covalent bonds between like atoms, where their signs can mislead. Hirshfeld's are on another scale, and are usually several times smaller. ", "in_order": [{"state": "the surface before the step", "is": "a minimum", "lengths_Å": {"O91–H103": 0.95}, "stiff_vibrations_per_cm": [3910], "bonded_neighbours_Å": {"O91": "H103 0.95, Mg80 2.01, Mg79 2.01, Mg77 2.01", "H103": "O91 0.95"}, "bader_charges_e": {"O91": -1.46, "H103": 0.61}, "hirshfeld_charges_e": {"O91": -0.31, "H103": 0.14}, "gap_eV": {"r²SCAN+rVV10": 3.23, "HSE06-D3(BJ)": 3.84}, "band_edges_from_the_vacuum_eV": {"r²SCAN+rVV10": {"highest_filled": -3.81, "lowest_empty": -0.59}, "HSE06-D3(BJ)": {"highest_filled": -4.51, "lowest_empty": -0.67}}, "dipole_e_Å": 0.02}, {"state": "the arriving gas", "is": "a molecule of MgC₁₄H₁₈", "lengths_Å": {"Mg109–C126": 2.31, "Mg109–C127": 2.33, "Mg109–C130": 2.31, "Mg109–C131": 2.31, "Mg109–C132": 2.31}, "bonded_neighbours_Å": {"Mg109": "10 C at 2.31 to 2.33", "C126": "H133 1.08, C132 1.42, C127 1.42, Mg109 2.31", "C127": "C126 1.42, C130 1.42, C128 1.50, Mg109 2.33", "C130": "H139 1.08, C127 1.42, C131 1.42, Mg109 2.31", "C131": "H140 1.08, C132 1.42, C130 1.42, Mg109 2.31", "C132": "H141 1.08, C131 1.42, C126 1.42, Mg109 2.31"}, "hirshfeld_charges_e": {"Mg109": 0.46, "C126": -0.1, "C127": -0.04, "C130": -0.1, "C131": -0.1, "C132": -0.1}, "homo_lumo_gap_eV": {"r²SCAN+rVV10": 4.95, "HSE06-D3(BJ)": 5.12}}, {"state": "the adsorbed complex", "is": "a minimum off the path, the lowest that was found with the gas whole, which may lie at another site", "energy_eV": -0.97, "lengths_Å": {"Mg109–C126": 2.32, "Mg109–C127": 2.32, "Mg109–C130": 2.31, "Mg109–C131": 2.32, "Mg109–C132": 2.32, "H123–Mg76": 2.92, "H133–H101": 1.97}, "bonded_neighbours_Å": {"Mg76": "O90 2.01, O87 2.01, O88 2.02, O67 2.10, O64 2.10, O66 2.11", "H101": "O89 0.95", "Mg109": "10 C at 2.30 to 2.35", "H123": "C114 1.08", "C126": "H133 1.09, C132 1.42, C127 1.42, Mg109 2.32", "C127": "C130 1.42, C126 1.42, C128 1.50, Mg109 2.32", "C130": "H139 1.08, C131 1.42, C127 1.42, Mg109 2.31", "C131": "H140 1.08, C132 1.42, C130 1.42, Mg109 2.32", "C132": "H141 1.08, C131 1.42, C126 1.42, Mg109 2.32", "H133": "C126 1.09"}, "hirshfeld_charges_e": {"Mg76": 0.36, "H101": 0.12, "Mg109": 0.47, "H123": 0.05, "C126": -0.09, "C127": -0.04, "C130": -0.1, "C131": -0.1, "C132": -0.09, "H133": 0.05}, "gap_eV": {"r²SCAN+rVV10": 3.27, "HSE06-D3(BJ)": 3.85}, "dipole_e_Å": -0.09}, {"state": "the path's start", "is": "a minimum", "energy_eV": -0.85, "lengths_Å": {"H103–C126": 2.89, "Mg109–O91": 4.94, "O91–H103": 0.95, "Mg109–C126": 2.35, "Mg109–C127": 2.38, "Mg109–C130": 2.33, "Mg109–C131": 2.31, "Mg109–C132": 2.32}}, {"state": "saddle 1", "is": "a saddle", "energy_eV": -0.51, "lengths_Å": {"H103–C126": 2.36, "Mg109–O91": 3.91, "O91–H103": 0.96, "Mg109–C126": 2.42, "Mg109–C127": 2.46, "Mg109–C130": 2.44, "Mg109–C131": 2.41, "Mg109–C132": 2.38}, "angles_deg": {"O91–H103–C126": 136, "Mg109–C126–H103": 84, "H103–O91–Mg109": 36, "C126–Mg109–O91": 53, "C127–Mg109–O91": 84, "C130–Mg109–O91": 108, "C131–Mg109–O91": 94, "C132–Mg109–O91": 59}, "bonded_neighbours_Å": {"O91": "H103 0.96, Mg79 1.99, Mg77 2.00, Mg80 2.00", "H103": "O91 0.96", "Mg109": "10 C at 2.33 to 2.60", "C126": "H133 1.08, C127 1.42, C132 1.42, Mg109 2.42", "C127": "C130 1.42, C126 1.42, C128 1.50, Mg109 2.46", "C130": "H139 1.08, C131 1.41, C127 1.42, Mg109 2.44", "C131": "H140 1.08, C130 1.41, C132 1.41, Mg109 2.41", "C132": "H141 1.08, C131 1.41, C126 1.42, Mg109 2.38"}, "hirshfeld_charges_e": {"O91": -0.31, "H103": 0.12, "Mg109": 0.51, "C126": -0.09, "C127": -0.04, "C130": -0.1, "C131": -0.09, "C132": -0.1}, "gap_eV": {"r²SCAN+rVV10": 3.16, "HSE06-D3(BJ)": 3.35}, "dipole_e_Å": -0.69}, {"state": "intermediate 1", "is": "a minimum", "energy_eV": -0.87, "lengths_Å": {"H103–C126": 2.42, "Mg109–O91": 3.48, "O91–H103": 0.96, "Mg109–C126": 2.47, "Mg109–C127": 2.48, "Mg109–C130": 2.37, "Mg109–C131": 2.33, "Mg109–C132": 2.38}, "other_bonds_since_the_reactants": "O88–Mg109 formed, and Mg109–C110, Mg109–C111 and Mg109–C116 parted"}, {"state": "saddle 2", "is": "a saddle", "energy_eV": -0.76, "lengths_Å": {"H103–C126": 2.61, "Mg109–O91": 3.4, "O91–H103": 0.96, "Mg109–C126": 3.12, "Mg109–C127": 2.92, "Mg109–C130": 2.35, "Mg109–C131": 2.26, "Mg109–C132": 2.76}, "angles_deg": {"O91–H103–C126": 143, "Mg109–C126–H103": 61, "H103–O91–Mg109": 54, "C126–Mg109–O91": 63, "C127–Mg109–O91": 87, "C130–Mg109–O91": 109, "C131–Mg109–O91": 91, "C132–Mg109–O91": 62}, "bonded_neighbours_Å": {"O91": "H103 0.96, Mg77 1.99, Mg79 2.00, Mg80 2.03", "H103": "O91 0.96", "Mg109": "O88 2.01, C131 2.26, C114 2.32, C130 2.35, C115 2.41", "C126": "H133 1.08, C127 1.41, C132 1.41", "C127": "C126 1.41, C130 1.42, C128 1.50", "C130": "H139 1.08, C127 1.42, C131 1.43, Mg109 2.35", "C131": "H140 1.08, C132 1.42, C130 1.43, Mg109 2.26", "C132": "H141 1.09, C126 1.41, C131 1.42"}, "hirshfeld_charges_e": {"O91": -0.31, "H103": 0.11, "Mg109": 0.52, "C126": -0.09, "C127": -0.03, "C130": -0.1, "C131": -0.11, "C132": -0.09}, "gap_eV": {"r²SCAN+rVV10": 2.29, "HSE06-D3(BJ)": 2.46}, "dipole_e_Å": -1.11, "other_bonds_since_the_reactants": "O88–Mg109 formed, and Mg109–C110, Mg109–C111 and Mg109–C116 parted"}, {"state": "intermediate 2", "is": "a minimum", "energy_eV": -1.56, "lengths_Å": {"H103–C126": 2.31, "Mg109–O91": 2.15, "O91–H103": 0.98, "Mg109–C126": 3.8, "Mg109–C127": 3.23, "Mg109–C130": 2.32, "Mg109–C131": 2.52, "Mg109–C132": 3.46}, "bonded_neighbours_Å": {"O91": "H103 0.98, Mg77 2.05, Mg79 2.06, Mg109 2.15, Mg80 2.18", "H103": "O91 0.98", "Mg109": "O90 2.09, O88 2.09, O91 2.15, C130 2.32, C115 2.41, C131 2.52", "C126": "H133 1.09, C127 1.41, C132 1.41", "C127": "C126 1.41, C130 1.42, C128 1.50", "C130": "H139 1.09, C127 1.42, C131 1.43, Mg109 2.32", "C131": "H140 1.08, C132 1.41, C130 1.43, Mg109 2.52", "C132": "H141 1.09, C131 1.41, C126 1.41"}, "hirshfeld_charges_e": {"O91": -0.28, "H103": 0.11, "Mg109": 0.45, "C126": -0.09, "C127": -0.03, "C130": -0.12, "C131": -0.1, "C132": -0.09}, "gap_eV": {"r²SCAN+rVV10": 1.55, "HSE06-D3(BJ)": 1.75}, "dipole_e_Å": -1.51, "other_bonds_since_the_reactants": "O88–Mg109 and O90–Mg109 formed, and Mg109–C110, Mg109–C111, Mg109–C114 and Mg109–C116 parted"}, {"state": "intermediate 3", "is": "a minimum", "energy_eV": -1.51, "lengths_Å": {"H103–C126": 2.29, "Mg109–O91": 2.15, "O91–H103": 0.98, "Mg109–C126": 3.79, "Mg109–C127": 3.22, "Mg109–C130": 2.3, "Mg109–C131": 2.5, "Mg109–C132": 3.44}, "other_bonds_since_the_reactants": "O88–Mg109 and O90–Mg109 formed, and Mg109–C110, Mg109–C111 and Mg109–C116 parted"}, {"state": "saddle 3", "is": "a saddle", "energy_eV": -0.57, "lengths_Å": {"H103–C126": 1.3, "Mg109–O91": 2.0, "O91–H103": 1.43, "Mg109–C126": 3.17, "Mg109–C127": 2.83, "Mg109–C130": 2.47, "Mg109–C131": 2.79, "Mg109–C132": 3.25}, "angles_deg": {"O91–H103–C126": 167, "Mg109–C126–H103": 45, "H103–O91–Mg109": 89, "C126–Mg109–O91": 58, "C127–Mg109–O91": 79, "C130–Mg109–O91": 104, "C131–Mg109–O91": 95, "C132–Mg109–O91": 70}, "imaginary_wavenumber_per_cm": 793, "bonded_neighbours_Å": {"O91": "Mg109 2.00, Mg79 2.04, Mg77 2.05, Mg80 2.10", "H103": "C126 1.30", "Mg109": "O91 2.00, O90 2.07, O88 2.11, C114 2.42, C130 2.47", "C126": "H133 1.09, H103 1.30, C127 1.46, C132 1.46", "C127": "C130 1.38, C126 1.46, C128 1.50", "C130": "H139 1.09, C127 1.38, C131 1.45, Mg109 2.47", "C131": "H140 1.08, C132 1.37, C130 1.45", "C132": "H141 1.09, C131 1.37, C126 1.46"}, "hirshfeld_charges_e": {"O91": -0.38, "H103": 0.06, "Mg109": 0.46, "C126": -0.09, "C127": 0.01, "C130": -0.08, "C131": -0.07, "C132": -0.05}, "gap_eV": {"r²SCAN+rVV10": 1.61, "HSE06-D3(BJ)": 1.83}, "dipole_e_Å": -1.28, "other_bonds_since_the_reactants": "O88–Mg109 and O90–Mg109 formed, and Mg109–C110, Mg109–C111, Mg109–C115 and Mg109–C116 parted"}, {"state": "the path's end", "is": "a minimum", "energy_eV": -1.62, "lengths_Å": {"H103–C126": 1.1, "Mg109–O91": 1.9, "O91–H103": 6.81, "Mg109–C126": 6.11, "Mg109–C127": 5.88, "Mg109–C130": 4.6, "Mg109–C131": 4.25, "Mg109–C132": 5.44}, "bonded_neighbours_Å": {"O91": "Mg109 1.90, Mg79 2.00, Mg77 2.00, Mg80 2.01", "H103": "C126 1.10", "Mg109": "O91 1.90, O88 2.06, O90 2.07, C116 2.38, C110 2.39, C115 2.50, C111 2.52, C114 2.57", "C126": "H103 1.10, H133 1.10, C132 1.50, C127 1.50", "C127": "C130 1.35, C128 1.49, C126 1.50", "C130": "H139 1.09, C127 1.35, C131 1.46", "C131": "H140 1.09, C132 1.35, C130 1.46", "C132": "H141 1.08, C131 1.35, C126 1.50"}, "hirshfeld_charges_e": {"O91": -0.47, "H103": 0.05, "Mg109": 0.43, "C126": -0.07, "C127": 0.01, "C130": -0.06, "C131": -0.04, "C132": -0.05}, "gap_eV": {"r²SCAN+rVV10": 3.14, "HSE06-D3(BJ)": 3.37}, "dipole_e_Å": -0.61, "other_bonds_since_the_reactants": "O88–Mg109 and O90–Mg109 formed"}, {"state": "the surface after the step", "is": "a minimum", "lengths_Å": {"Mg109–O91": 1.89}, "bonded_neighbours_Å": {"O91": "Mg109 1.89, Mg77 1.98, Mg79 1.98, Mg80 1.99", "Mg109": "O91 1.89, O90 2.08, O88 2.08, C110 2.38, C116 2.39, C115 2.44, C111 2.45, C114 2.47"}, "bader_charges_e": {"O91": -1.62, "Mg109": 1.66}, "hirshfeld_charges_e": {"O91": -0.48, "Mg109": 0.41}, "gap_eV": {"r²SCAN+rVV10": 3.03, "HSE06-D3(BJ)": 3.29}, "band_edges_from_the_vacuum_eV": {"r²SCAN+rVV10": {"highest_filled": -5.2, "lowest_empty": -2.17}, "HSE06-D3(BJ)": {"highest_filled": -5.65, "lowest_empty": -2.36}}, "dipole_e_Å": -0.81, "other_bonds_since_the_reactants": "O88–Mg109 and O90–Mg109 formed"}, {"state": "the leaving gas", "is": "a molecule of C₇H₁₀", "lengths_Å": {"H103–C126": 1.1}, "bonded_neighbours_Å": {"H103": "C126 1.10", "C126": "H133 1.10, H103 1.10, C132 1.50, C127 1.50", "C127": "C130 1.35, C128 1.49, C126 1.50", "C130": "H139 1.08, C127 1.35, C131 1.46", "C131": "H140 1.08, C132 1.35, C130 1.46", "C132": "H141 1.08, C131 1.35, C126 1.50"}, "hirshfeld_charges_e": {"H103": 0.05, "C126": -0.07, "C127": 0.0, "C130": -0.07, "C131": -0.06, "C132": -0.06}, "homo_lumo_gap_eV": {"r²SCAN+rVV10": 3.96, "HSE06-D3(BJ)": 4.77}}]}, "structures": {"about": "Positions in Å of the reacting groups and the atoms that hold them, with the vacuum along +z. The slab is periodic in its plane, so two bonded atoms may be printed a cell apart. The minima and saddles are r²SCAN+rVV10's.", "the path's start": "Mg77 1.72 5.93 12.85; Mg79 4.28 4.45 12.86; Mg80 4.28 7.41 12.87; O88 0.87 4.46 13.91; O90 3.43 2.97 13.93; O91 3.42 5.93 13.93; H103 3.52 5.87 14.87; Mg109 0.86 4.98 18.04; C110 -0.51 3.36 19.01; C111 -1.00 3.57 17.68; C112 -2.40 3.92 17.29; C113 -3.30 2.68 17.27; C114 0.04 3.19 16.79; C115 1.15 2.73 17.56; C116 0.80 2.83 18.93; H117 -1.07 3.54 19.91; H118 -2.41 4.38 16.30; H119 -2.82 4.66 17.99; H120 -4.32 2.92 16.95; H121 -2.90 1.92 16.59; H122 -3.35 2.22 18.26; H123 -0.02 3.19 15.71; H124 2.09 2.37 17.16; H125 1.44 2.58 19.77; C126 1.97 6.84 17.12; C127 0.86 7.35 17.86; C128 -0.24 8.22 17.34; C129 -1.63 7.59 17.42; C130 1.06 6.98 19.22; C131 2.29 6.26 19.31; C132 2.84 6.18 18.02; H133 2.14 6.99 16.06; H134 -0.25 9.16 17.90; H135 -0.03 8.50 16.30; H136 -1.87 7.30 18.44; H137 -1.69 6.69 16.80; H138 -2.42 8.28 17.08; H139 0.41 7.23 20.04; H140 2.71 5.85 20.22; H141 3.78 5.70 17.76", "saddle 1": "Mg77 1.70 5.91 12.88; Mg79 4.30 4.44 12.86; Mg80 4.28 7.41 12.88; O88 0.87 4.46 14.20; O90 3.44 2.97 13.93; O91 3.42 5.91 13.90; H103 3.38 5.82 14.85; Mg109 1.14 4.76 16.86; C110 -0.12 3.50 18.76; C111 -0.84 3.44 17.55; C112 -2.27 3.82 17.33; C113 -3.20 2.60 17.34; C114 -0.02 2.75 16.61; C115 1.21 2.42 17.25; C116 1.13 2.87 18.58; H117 -0.46 3.98 19.67; H118 -2.39 4.35 16.37; H119 -2.59 4.53 18.11; H120 -4.24 2.89 17.14; H121 -2.89 1.87 16.59; H122 -3.17 2.10 18.31; H123 -0.34 2.42 15.64; H124 2.03 1.86 16.81; H125 1.92 2.80 19.32; C126 2.22 6.91 16.60; C127 1.11 7.14 17.45; C128 -0.01 8.12 17.21; C129 -1.41 7.55 17.41; C130 1.33 6.41 18.64; C131 2.57 5.74 18.54; C132 3.12 6.03 17.27; H133 2.39 7.37 15.64; H134 0.12 8.98 17.88; H135 0.08 8.53 16.19; H136 -1.53 7.15 18.42; H137 -1.60 6.72 16.72; H138 -2.19 8.30 17.26; H139 0.67 6.38 19.50; H140 3.00 5.09 19.29; H141 4.08 5.69 16.90", "saddle 2": "Mg77 1.70 5.93 12.86; Mg79 4.29 4.45 12.90; Mg80 4.27 7.40 12.87; O88 0.83 4.36 14.26; O90 3.44 2.96 13.93; O91 3.38 5.91 13.93; H103 3.37 6.09 14.87; Mg109 1.32 4.45 16.21; C110 0.85 2.53 18.94; C111 -0.24 2.70 18.06; C112 -1.64 3.08 18.44; C113 -2.72 2.26 17.72; C114 0.24 2.48 16.75; C115 1.65 2.15 16.84; C116 1.99 2.18 18.20; H117 0.80 2.66 20.02; H118 -1.82 4.15 18.25; H119 -1.76 2.95 19.52; H120 -3.72 2.57 18.03; H121 -2.66 2.39 16.63; H122 -2.60 1.19 17.92; H123 -0.40 2.30 15.89; H124 2.27 1.75 16.04; H125 2.97 1.99 18.61; C126 2.10 7.43 16.71; C127 0.85 7.12 17.28; C128 -0.34 8.03 17.26; C129 -1.70 7.36 17.44; C130 1.00 5.92 18.02; C131 2.37 5.50 17.91; C132 3.03 6.43 17.08; H133 2.30 8.31 16.11; H134 -0.23 8.78 18.05; H135 -0.33 8.61 16.32; H136 -1.75 6.84 18.40; H137 -1.89 6.62 16.66; H138 -2.51 8.10 17.42; H139 0.27 5.46 18.67; H140 2.82 4.68 18.45; H141 4.09 6.43 16.85", "saddle 3": "Mg77 1.73 5.97 12.90; Mg79 4.30 4.48 12.89; Mg80 4.25 7.36 12.91; O88 0.94 4.46 14.08; O90 3.36 3.01 14.09; O91 3.39 5.85 14.08; H103 3.89 6.58 15.21; Mg109 2.63 4.49 15.34; C110 1.24 2.84 18.86; C111 0.61 3.14 17.65; C112 -0.81 3.58 17.46; C113 -1.77 2.39 17.31; C114 1.50 2.76 16.60; C115 2.66 2.18 17.20; C116 2.50 2.26 18.59; H117 0.83 3.02 19.84; H118 -0.90 4.22 16.56; H119 -1.14 4.20 18.30; H120 -2.81 2.72 17.13; H121 -1.46 1.73 16.50; H122 -1.77 1.79 18.22; H123 1.19 2.66 15.57; H124 3.53 1.76 16.69; H125 3.23 1.95 19.33; C126 4.26 7.01 16.38; C127 3.02 6.69 17.07; C128 1.87 7.63 17.21; C129 0.51 6.97 17.37; C130 3.14 5.41 17.58; C131 4.50 4.95 17.36; C132 5.20 5.94 16.72; H133 4.60 8.05 16.31; H134 2.06 8.28 18.08; H135 1.86 8.33 16.35; H136 0.50 6.30 18.24; H137 0.26 6.34 16.50; H138 -0.28 7.71 17.50; H139 2.39 4.85 18.13; H140 4.87 3.99 17.69; H141 6.24 5.90 16.44", "the path's end": "Mg77 1.73 5.96 12.85; Mg79 4.30 4.49 12.86; Mg80 4.23 7.33 12.98; O88 0.91 4.41 14.03; O90 3.36 3.00 14.06; O91 3.36 5.83 14.00; H103 4.75 10.72 18.53; Mg109 2.61 4.56 15.19; C110 2.43 5.17 17.50; C111 1.10 4.80 17.19; C112 -0.08 5.73 17.14; C113 -1.42 5.05 17.40; C114 1.10 3.41 16.93; C115 2.43 2.92 17.07; C116 3.25 4.02 17.42; H117 2.75 6.16 17.80; H118 -0.13 6.24 16.16; H119 0.07 6.53 17.88; H120 -2.25 5.77 17.38; H121 -1.64 4.29 16.64; H122 -1.43 4.55 18.37; H123 0.24 2.81 16.65; H124 2.74 1.89 16.96; H125 4.31 3.98 17.66; C126 4.32 9.72 18.60; C127 2.89 9.65 18.13; C128 1.79 10.45 18.74; C129 0.41 10.15 18.17; C130 2.82 8.72 17.16; C131 4.14 8.14 16.91; C132 5.03 8.72 17.74; H133 4.39 9.44 19.66; H134 1.79 10.29 19.82; H135 2.01 11.52 18.62; H136 0.17 9.09 18.29; H137 0.36 10.39 17.10; H138 -0.36 10.73 18.67; H139 1.91 8.41 16.64; H140 4.31 7.34 16.19; H141 6.09 8.50 17.82"}, "notes_on_the_results": {"doubts": ["Another proposed path, which might be lower, came to nothing in DFT. It reacted in another way first.", "In saddle 1 the molecule comes within 2.7 Å of its periodic image, so the values are those of a crowded layer.", "At saddle 1 none of the step's own bonds is clearly forming or breaking: each is either well beyond a bond's length or little changed by the unstable mode, in which Mg109 moves most. So it's either a very loose saddle or that of another motion on the way, such as a group's turning. Values that rest on it are this path's, and a better path may lie lower."]}, "run_times": ["search for the step's paths with the learned potential PET-MAD and D3(BJ), 2 runs (141 atoms): 8,531 to 9,790 s each on 16 vCPUs (AMD EPYC).", "first guesses at the step's saddles with the learned potential PET-MAD and D3(BJ), 2 runs (141 atoms): 644 to 691 s each on 16 vCPUs (AMD EPYC).", "searches for saddles and their ends with a learned potential, and not DFT, 6 runs (141 atoms): 41 to 546 s each on one shared H100.", "turning groups about their bonds, with no energies, 2 runs: 3 to 4 s each on 4 vCPUs (AMD EPYC).", "relaxations with a learned potential, and not DFT, 3 runs (124 to 141 atoms): 32 to 61 s each on one shared H100.", "checks of the proposed structures with the learned potential PET-MAD and D3(BJ), 3 runs (141 atoms): 74 to 2,572 s each on 8 vCPUs (AMD EPYC, Intel Xeon).", "r²SCAN+rVV10 relaxation in VASP, with the learned potential PET-MAD choosing the steps, 17 runs (108 to 141 atoms): 222 to 932 s each on 32 vCPUs (AMD EPYC, Intel Xeon).", "r²SCAN+rVV10 single point in VASP, after a rough start in RPBE, 28 runs (108 to 141 atoms): 198 to 540 s each on 32 vCPUs (AMD EPYC, Intel Xeon).", "r²SCAN+rVV10 relaxation of a molecule in VASP, with the learned potential PET-MAD choosing the steps, 6 runs (17 to 33 atoms): 141 to 2,518 s each on 8 vCPUs (AMD EPYC, Intel Xeon).", "r²SCAN+rVV10 single point of a molecule in VASP, after a rough start in RPBE, 4 runs (17 to 33 atoms): 236 to 469 s each on 8 vCPUs (AMD EPYC).", "r²SCAN+rVV10 search for saddles and their ends in VASP, with the learned potential PET-MAD choosing the steps, 6 runs (141 atoms): 6,450 to 13,213 s each on 32 vCPUs (AMD EPYC, Intel Xeon).", "search for the lowest product with the learned potential PET-MAD and D3(BJ) (141 atoms): 591 s on 16 vCPUs (AMD EPYC).", "relaxations with the learned potential PET-MAD and D3(BJ) (124 atoms): 112 s on 16 vCPUs (Intel Xeon).", "rev-vdW-DF2 single point of a molecule in VASP, after a rough start in RPBE, 3 runs (17 to 33 atoms): 148 to 212 s each on 8 vCPUs (AMD EPYC, Intel Xeon).", "RPBE single point of a molecule in VASP, after a rough start in RPBE, 3 runs (17 to 33 atoms): 105 to 304 s each on 8 vCPUs (AMD EPYC, Intel Xeon).", "HSE06-D3(BJ) single point of a molecule in VASP, after a rough start in RPBE, 3 runs (17 to 33 atoms): 72 to 173 s each on 8 vCPUs (AMD EPYC, Intel Xeon).", "rev-vdW-DF2 single point in VASP, after a rough start in RPBE, 12 runs (108 to 141 atoms): 113 to 508 s each on 16 vCPUs (AMD EPYC, Intel Xeon).", "RPBE single point in VASP, after a rough start in RPBE, 12 runs (108 to 141 atoms): 97 to 338 s each on 16 vCPUs (AMD EPYC, Intel Xeon).", "HSE06-D3(BJ) single point in VASP, after a rough start in RPBE, 12 runs (108 to 141 atoms): 246 to 386 s each on 32 vCPUs (AMD EPYC, Intel Xeon).", "r²SCAN+rVV10 force constants by finite differences in VASP, 13 runs (108 to 141 atoms): 1,441 to 7,193 s each on 32 vCPUs (AMD EPYC, Intel Xeon).", "r²SCAN+rVV10 force constants by finite differences in VASP, 4 runs (17 to 33 atoms): 3,237 to 8,174 s each on 8 vCPUs (AMD EPYC)."]}